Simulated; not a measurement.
{"reaction": "TaF5(thf) → TaF5 + THF", "what": "Loss of thf from pentafluoro(tetrahydrofuran)tantalum as a neutral molecule, in the gas", "ligands": {"thf": "tetrahydrofuran"}, "about": "Each species is calculated as one uncharged molecule in vacuum, in its lowest form found, whatever its form in a real solid, liquid or vapour. Molecules are chosen to fill series, and some have never been made.", "series": ["Loss of L from TaF5L as a neutral molecule, in the gas"], "method": {"program": "The DFT code, in Gaussian basis sets, with all electrons and scalar relativity (X2C).", "structures": "Shapes, conformers and spins were searched with the learned potential OrbMol-v2. The lowest few of each spin were then relaxed in PBE0-D3(BJ), which also gave the harmonic vibrations. That used x2c-TZVPPall on C and H, and the energies' basis on other atoms.", "energies": "Single points on those structures, each with a search for lower electronic states, in x2c-TZVPPall (quadruple zeta from K on) with added diffuse functions, and with no counterpoise correction. Open shells are unrestricted, and so is a singlet where that lowers it. Each species has the spin that is lowest in ωB97M-V, which is the main method. ωB97M(2) is a double hybrid.", "CCSD(T)": "On restricted Hartree–Fock orbitals, in x2c-TZVPPall, plus MP2's change on going to x2c-QZVPPall with added diffuse functions. Hf to Hg instead have cc-pwCVTZ-PP and cc-pwCVQZ-PP, with core potentials. The valence is correlated, with any shells just under it, and the rest is frozen. It isn't extrapolated to a complete basis.", "thermal_terms": "An ideal gas at 1 bar, of rigid rotors with PBE0-D3(BJ)'s unscaled harmonic vibrations. The entropy of modes under about 100 cm⁻¹ is damped by Grimme's formula. Only one conformer counts, so entropies and free energies of floppy molecules are rough. All the methods share these terms, and the spin–orbit shift.", "charges_and_bond_orders": "Intrinsic charges and spin populations come from the DFT code's own form of intrinsic atomic orbitals, and bond orders are Wiberg–Mayer indices in similar orbitals.", "spin_orbit_coupling": "Its shift is that of self-consistent two-component PBE0, in a triple-zeta basis with spin–orbit core potentials on heavy atoms. A light degenerate radical has its first-order lowering instead, and a free F, Cl or Br atom has its hydride's shift plus that lowering (an atom's from the DFT code's built-in PBE atom)."}, "check_against_measurements": "This reaction counts as unchecked, as the check had too few cases like it. On 25 measured binding enthalpies of neutral ligands (mostly CO on transition metals, and amines and ethers on group 13), ωB97M-V is off by a mean of 13 kJ/mol (12%), and misses the marks that were set beforehand.", "check_of_the_search": "Of 139 random reactions that were searched again, with 2.5 times the effort and other random starts, 0 of 263 species and 2 of 32 saddles came out over 4 kJ/mol lower. The largest fall in a barrier was 41 kJ/mol (13%). The reaction enthalpies moved by a mean of 0.1 kJ/mol (0.04%). That leaves out 1 whose repeat hadn't ended.", "products_less_reactants": {"enthalpy_at_298_K_kJ_per_mol": {"ωB97M-V": 125.4, "PBE0-D3(BJ)": 112.0, "r²SCAN-D4": 117.5, "ωB97M(2)": 128.5, "CCSD(T)": 130.0}, "agreement": "The 5 values agree on its sign. They span 18 kJ/mol, or 14% of ωB97M-V's.", "its_parts_kJ_per_mol": {"ωB97M-V electronic energy": 133.2, "spin–orbit shift": -0.6, "PBE0-D3(BJ) zero-point energy": -6.6, "heating to 298 K": -0.6}, "PBE0-D3(BJ)_entropy_at_298_K_J_per_mol_K": 166, "ωB97M-V_Gibbs_energy_at_1_bar_kJ_per_mol": {"298 K": 76, "500 K": 42, "700 K": 8}, "D3(BJ)_dispersion's_part_of_PBE0's_value_kJ_per_mol": 15.1}, "the_broken_bond_in_PBE0-D3(BJ)": {"ligand": "thf", "distances_Å": {"Ta–O": 2.193}, "bond_order": 0.35, "relaxed_force_constant_N_per_m": 128, "ligand's_intrinsic_charge_e": 0.22, "ligand's_Bader_charge_e": 0.11, "electronic_energy_to_part_the_unrelaxed_fragments_kJ_per_mol": 168, "their_relaxation_afterwards_kJ_per_mol": {"the rest": -43, "the ligand": -5}}, "ceilings_on_the_rate": {"method": "A rough ceiling, as no path was searched: the equilibrium constant, times the rate at which the two products would rejoin if every collision of hard spheres 5 Å across did so, and at most kT/h. A barrier to rejoining, a change of spin or the need to line up makes the real rate lower, perhaps by powers of ten. It's the forward rate alone, in the high-pressure limit, so a small molecule at a reactor's pressure can be far slower, and a surface far faster. The rates aren't checked against measurements, and an error of 10 kJ/mol changes one 8-fold at 300 °C. The methods share their entropies, whose error can be tenfold too, and isn't in the spread.", "200 °C": {"log10_of_the_rate_per_s": {"ωB97M-V": 4.6, "PBE0-D3(BJ)": 6.1, "r²SCAN-D4": 5.5, "ωB97M(2)": 4.3, "CCSD(T)": 4.1}, "spread_across_methods_in_powers_of_ten": 2.0, "in_ωB97M-V": {"set_by": "the products' parting", "ΔH_kJ_per_mol": 123, "log10_of_the_prefactor_of_exp(−ΔH/RT)_per_s": 18.1}}, "300 °C": {"log10_of_the_rate_per_s": {"ωB97M-V": 7.0, "PBE0-D3(BJ)": 8.2, "r²SCAN-D4": 7.7, "ωB97M(2)": 6.7, "CCSD(T)": 6.6}, "spread_across_methods_in_powers_of_ten": 1.6, "in_ωB97M-V": {"set_by": "the products' parting", "ΔH_kJ_per_mol": 121, "log10_of_the_prefactor_of_exp(−ΔH/RT)_per_s": 18.0}}, "400 °C": {"log10_of_the_rate_per_s": {"ωB97M-V": 8.7, "PBE0-D3(BJ)": 9.7, "r²SCAN-D4": 9.3, "ωB97M(2)": 8.4, "CCSD(T)": 8.3}, "spread_across_methods_in_powers_of_ten": 1.4, "in_ωB97M-V": {"set_by": "the products' parting", "ΔH_kJ_per_mol": 119, "log10_of_the_prefactor_of_exp(−ΔH/RT)_per_s": 17.9}}}, "species": [{"species": "TaF5(thf)", "name": "pentafluoro(tetrahydrofuran)tantalum", "formula": "C4H8F5OTa", "spin": "singlet", "starts_relaxed": {"by the learned potential": 40, "by DFT, until clearly higher": 2}, "in_PBE0-D3(BJ)": {"bonds_to_the_centre": [{"ligand": "F", "count": 4, "distances_Å": {"Ta–F": 1.883}, "bond_order": 0.77, "relaxed_force_constant_N_per_m": 412, "ligand's_intrinsic_charge_e": -0.5}, {"ligand": "F", "count": 1, "distances_Å": {"Ta–F": 1.846}, "bond_order": 0.86, "relaxed_force_constant_N_per_m": 491, "ligand's_intrinsic_charge_e": -0.44}, {"ligand": "thf", "count": 1, "distances_Å": {"Ta–O": 2.193}, "bond_order": 0.35, "relaxed_force_constant_N_per_m": 128, "ligand's_intrinsic_charge_e": 0.22}], "angles_degrees": {"F–Ta–F": [88, 90, 97, 98, 163, 166], "F–Ta–O": [82, 83, 180]}, "centre's_charge_e": {"intrinsic": 2.21, "Bader": 3.29}, "dipole_moment_D": 6.46, "highest_filled_level_eV": -9.13, "orbital_gap_eV": 7.66, "zero_point_energy_kJ_per_mol": 343.4, "entropy_at_298_K_J_per_mol_K": 481, "strongest_harmonic_infrared_bands_[cm⁻¹,km/mol]": [[222, 124], [636, 471], [702, 102], [919, 121], [1067, 103]], "atoms_Å": "Ta 0.000 0.000 0.000; F 0.000 -0.890 1.659; F -0.530 0.966 -1.527; F -0.666 -1.579 -0.784; F 0.215 1.643 0.898; F 1.774 -0.255 -0.441; C -4.114 1.361 1.089; C -4.346 -0.144 1.033; C -2.944 -0.694 1.167; O -2.108 0.302 0.525; C -2.845 1.526 0.283; H -4.937 1.939 0.671; H -3.956 1.686 2.120; H -5.000 -0.509 1.824; H -4.777 -0.430 0.071; H -2.774 -1.640 0.656; H -2.619 -0.777 2.204; H -3.031 1.591 -0.789; H -2.213 2.355 0.594"}}, {"species": "TaF5", "name": "tantalum pentafluoride", "formula": "F5Ta", "spin": "singlet", "starts_relaxed": {"by the learned potential": 16, "by DFT, until clearly higher": 3}, "in_PBE0-D3(BJ)": {"bonds_to_the_centre": [{"ligand": "F", "count": 2, "distances_Å": {"Ta–F": 1.873}, "bond_order": 0.8, "relaxed_force_constant_N_per_m": 454, "ligand's_intrinsic_charge_e": -0.48}, {"ligand": "F", "count": 3, "distances_Å": {"Ta–F": 1.839}, "bond_order": 0.87, "relaxed_force_constant_N_per_m": 495, "ligand's_intrinsic_charge_e": -0.44}], "angles_degrees": {"F–Ta–F": [90, 120, 180]}, "centre's_charge_e": {"intrinsic": 2.27, "Bader": 3.25}, "dipole_moment_D": 0.01, "highest_filled_level_eV": -12.26, "orbital_gap_eV": 9.85, "zero_point_energy_kJ_per_mol": 29.5, "entropy_at_298_K_J_per_mol_K": 350, "strongest_harmonic_infrared_bands_[cm⁻¹,km/mol]": [[105, 9], [208, 47], [241, 27], [664, 292], [715, 344]], "atoms_Å": "Ta 0.000 0.000 0.000; F 1.099 0.159 1.508; F -1.099 -0.156 -1.509; F -0.525 1.751 0.200; F -0.945 -1.343 0.828; F 1.469 -0.407 -1.029"}}, {"species": "THF", "name": "tetrahydrofuran", "formula": "C4H8O", "smiles": "C1CCOC1", "spin": "singlet"}], "run_times": ["search over shapes, conformers and spins, with the learned potential OrbMol-v2, 3 runs (6 to 19 atoms): 14 to 204 s each on 4 vCPUs (AMD EPYC).", "PBE0-D3(BJ) relaxations and vibrations, in the DFT code (19 atoms): 538 s on 8 vCPUs (AMD EPYC).", "single points in four functionals, with PBE0's charges and bond orders, in the DFT code (19 atoms): 184 s on 8 vCPUs (AMD EPYC).", "PBE0-D3(BJ) relaxations and vibrations, in the DFT code, 2 runs (6 to 13 atoms): 22 to 264 s each on 4 vCPUs (AMD EPYC).", "single points in four functionals, with PBE0's charges and bond orders, in the DFT code, 2 runs (6 to 13 atoms): 43 to 46 s each on 4 vCPUs (AMD EPYC).", "PBE0 single points without and with spin–orbit coupling, in the DFT code (19 atoms): 27 s on 8 vCPUs (Intel Xeon).", "CCSD(T) in a triple-zeta basis, and MP2 in a quadruple-zeta one, in the DFT code (19 atoms): 33 s on one H200.", "PBE0 single points without and with spin–orbit coupling, in the DFT code, 2 runs (6 to 13 atoms): 4 to 5 s each on 4 vCPUs (AMD EPYC).", "CCSD(T) in a triple-zeta basis, and MP2 in a quadruple-zeta one, in the DFT code, 2 runs (6 to 13 atoms): 18 to 29 s each on 16 vCPUs (AMD EPYC).", "PBE0-D3(BJ) single points of the two unrelaxed fragments, in the DFT code (6 atoms): 11 s on 8 vCPUs (AMD EPYC)."]}